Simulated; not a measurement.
{"formula": "Ni4PdAu", "space_group": "F-43m", "property": "Bader charges", "method": {"name": "r²SCAN, with Bader's analysis of the density", "program": "our DFT code", "known_error": "In our tests on over 100 crystals, our DFT code's and VASP's mean charges of an element differed by 0.01 e in the median, and by about 0.3 e at most, in perchlorates, where our DFT code's match a calculation with all the electrons."}, "notes": ["A Bader charge is not an oxidation state: in a salt it's usually smaller, and in an alloy it also counts how the atoms share the space.", "Our own script averages the atoms' charges, and gives any maximum of the density on a bond between two like atoms of a non-metal or metalloid to those atoms.", "Electrons between the atoms, as in an electride, count as an atom's unless the density has a maximum there.", "The values leave out spin–orbit coupling.", "The remaining notes are on the crystal's structure and ground state.", "r²SCAN can give a metal moments that are too large, or that the real one lacks, and can choose the wrong order."], "values": {"mean_charges_e": {"Ni": 0.1, "Pd": -0.1, "Au": -0.32}, "mean_basin_volumes_Å3": {"Ni": 10.4, "Pd": 15.2, "Au": 17.3}}, "structure": {"cell": {"a": 6.675}, "sites": [["Ni", "16e", 0.6253, 0.6253, 0.6253], ["Pd", "4a", 0, 0, 0], ["Au", "4c", 0.25, 0.25, 0.25]], "relaxed_in": "r²SCAN", "starting_structure": "a calculated one from the Alexandria database"}, "ground_state": {"method": "r²SCAN", "program": "our DFT code", "energy_above_hull_meV_per_atom": 126, "magnetic_order": "ferromagnetic"}, "run_times": {"this_property": ["Our DFT code, r²SCAN single point with Bader charges (6 atoms, 12×12×12 k-mesh, spin-polarised): 97 s on 4 vCPUs (Intel Xeon)."]}}